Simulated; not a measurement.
{"material": "amorphous SiO₂/largely crystalline HfO₂ with an oxide layer of 75% La and 25% Hg", "family": "dipole layers between amorphous silica and largely crystalline hafnia", "design": {"dopant": "La", "codopant": "Hg", "share": 25}, "added_cations_1e14_per_cm2": {"Hg": 1.81, "La": 5.44}, "method": "Learned potentials made this structure. NEP89 quenched the two films, and PET-MAD relaxed them, and then, with every mass set to 25 u, melted the middle of the stack at 5000 K, held it at 3200 K for 4.5 ps, cooled it to 1400 K in 9 ps and then to 100 K, and relaxed it. r²SCAN at 500 eV (PAW, Γ point, dipole correction) then relaxed it for up to 12 steps, towards 0.12 eV/Å. Atoms tagged 0 stayed where the potentials put them, and those tagged 2 moved as one body. The undoped stacks' and crystalline oxides' values were calculated beforehand in the DFT code, with the same PAW files. A threshold shift is the vacuum step of a blank, which is the same stack with a layer of HfO₂, less this stack's.", "check_against_measurements": "This method missed its check: for six elements, differences between mean shifts were 0.32 V off, where 0.25 was allowed and predicting no change gives 0.44. That supports a large change's direction, and not its size. The other quantities are unchecked. No measured shift was compared for Hg.", "limits": "There is no silicon channel, gate metal or fixed charge, and the layer was put at the interface by hand. The potentials have no explicit long-range electrostatics. PET-MAD's energies favour large dipoles more than r²SCAN's do, so it probably exaggerates differences between layers. The slab's free faces can set its gap. The melt's height is fixed by an assumed volume for each oxide, which the added thickness mostly repeats.", "note": "This is one small glass. Its step scatters from glass to glass by 0.6 to 1.2 V, depending on the layer, so only the mean of many is a prediction. A state's shares are as the DFT code divides it among the atoms, and another division would give other shares.", "zero_of_the_shifts": "The blank only adds HfO₂ to HfO₂, which should shift nothing, yet its vacuum step lies 0.26 ± 0.05 V from that of the stack with no layer, for an unknown cause. So the zero of these shifts is unsure by about that much, and those from the blank were mostly more negative than the measured ones.", "threshold_shift_of_all_cells_V": {"mean": -0.756, "standard_error": 0.068, "cells": 102, "mean_from_the_stack_with_no_layer": -0.483}, "left_out_of_the_mean_because": "the gap was under 0.2 eV", "r2SCAN": {"vacuum_step_hafnia_less_silica_eV": 0.11, "slab_gap_eV": 0.018, "highest_filled_state_shares": {"O": 0.57, "Si": 0.01, "Hf": 0.01, "La": 0.01, "Hg": 0.39}, "lowest_empty_state_shares": {"O": 0.88, "Si": 0.0, "Hf": 0.03, "La": 0.01, "Hg": 0.07}, "threshold_shift_V": -2.496, "largest_force_left_eV_per_angstrom": 0.063, "dopants": {"Hg": {"effective_coordination_number": 2.85, "oxygen_bond_angstrom": 2.411, "share_of_its_oxygens_on_Si": 0.6, "share_of_its_oxygens_on_Hf": 0.6}, "La": {"effective_coordination_number": 5.06, "oxygen_bond_angstrom": 2.419, "share_of_its_oxygens_on_Si": 0.37, "share_of_its_oxygens_on_Hf": 0.78}}, "Si_O_Si_bridges": 41, "oxygens_on_one_Si": 14, "O_O_bonds": 0}, "structure_from_the_learned_potentials": {"cell_angstrom": [10.5, 10.5, 29.0], "elements": "O Si Si Si O O O Si O O O Si Si O Si O Si Si Si O Si O O Si O O O Si Si O O O O O Si O O Si O O Si O O O O Si O O Si O O O O Si O Si O O O Si Si O O Si O O O O O O O O Hf O O Hf O O O O Hf O O Hf Hf O Hf O O O Hf O Hf O O O O O Hf O Hf O O O Hf O O Hf O O Hf Hf O O Hf O O O O Hf Hf O O O O Hf O Hf O O Hf O O O Hf O O O Hf O Hf O O Hf La O O O La O O Hg Hg O La O O La O O La O La", "tags": "1110001111100100011011100101100111000101100000110010101100000111001000012121221112122112221111122121211122121111212222112211112222121122222211211111111111111111111", "positions_angstrom": [[0.708, 3.788, 12.138], [7.021, 3.012, 11.612], [6.377, 7.42, 9.076], [1.159, 3.825, 5.812], [6.919, 7.622, 5.827], [6.469, 1.469, 6.049], [10.326, 4.08, 9.752], [9.873, 4.281, 11.392], [7.054, 10.27, 18.319], [7.357, 2.359, 10.135], [2.784, 8.763, 10.769], [8.874, 3.632, 6.137], [10.361, 4.846, 8.312], [1.849, 9.93, 13.08], [3.841, 4.795, 5.616], [1.033, 4.197, 7.398], [7.846, 0.888, 6.726], [8.171, 1.022, 9.799], [4.104, 9.476, 10.029], [4.77, 3.497, 5.216], [8.08, 6.665, 11.696], [9.801, 1.135, 9.712], [1.547, 0.348, 10.432], [8.081, 8.376, 6.711], [1.217, 0.791, 8.048], [9.464, 5.864, 11.341], [1.856, 8.238, 7.229], [1.595, 9.619, 11.572], [0.415, 0.062, 9.225], [8.982, 2.022, 6.43], [10.392, 9.069, 8.681], [8.393, 8.178, 12.245], [5.264, 8.364, 9.798], [8.006, 10.228, 10.751], [2.26, 1.358, 6.946], [3.602, 4.779, 7.215], [3.718, 9.927, 8.439], [9.244, 0.612, 14.648], [2.317, 4.683, 5.023], [6.287, 1.764, 12.348], [4.802, 1.066, 12.528], [7.567, 8.204, 8.271], [1.594, 2.268, 5.797], [10.159, 4.002, 5.186], [4.715, 6.122, 5.294], [6.066, 3.047, 6.1], [7.814, 1.125, 15.263], [4.575, 0.146, 11.061], [0.318, 7.854, 7.705], [0.245, 6.421, 8.478], [5.41, 8.891, 16.526], [8.157, 9.908, 6.17], [6.08, 4.273, 11.858], [4.162, 3.597, 8.157], [5.702, 7.11, 14.462], [9.016, 9.612, 11.875], [7.372, 3.883, 5.575], [3.384, 2.216, 7.758], [7.768, 0.681, 8.312], [3.17, 9.232, 7.063], [5.41, 7.195, 6.304], [3.923, 3.855, 9.688], [7.133, 6.68, 10.329], [4.742, 7.672, 15.652], [5.585, 6.609, 7.819], [2.811, 0.039, 6.169], [4.802, 0.434, 13.984], [9.612, 7.793, 6.584], [8.996, 4.578, 7.46], [4.389, 8.449, 6.372], [5.712, 3.369, 7.672], [3.532, 2.126, 12.396], [4.1, 10.363, 23.548], [1.294, 5.045, 20.432], [5.573, 10.364, 22.163], [8.428, 10.368, 19.728], [2.808, 8.621, 23.92], [8.093, 6.862, 21.969], [2.113, 0.779, 15.558], [9.188, 4.873, 19.335], [1.626, 9.373, 15.14], [8.096, 3.363, 21.97], [0.633, 3.346, 18.024], [4.101, 3.364, 23.551], [6.685, 5.116, 22.455], [10.147, 10.308, 18.673], [5.802, 5.198, 13.682], [5.568, 6.865, 22.161], [0.002, 1.613, 23.971], [0.001, 8.615, 23.974], [8.462, 3.208, 15.602], [6.76, 4.035, 14.92], [0.377, 8.346, 18.564], [1.593, 6.616, 18.186], [9.668, 4.894, 15.674], [2.847, 10.364, 21.962], [5.248, 8.612, 23.976], [4.578, 6.339, 16.596], [9.353, 3.363, 23.551], [9.813, 7.057, 17.287], [1.434, 5.118, 22.449], [1.552, 8.276, 20.216], [5.64, 3.471, 18.256], [9.075, 2.001, 19.817], [1.438, 1.616, 22.448], [0.317, 6.867, 22.158], [8.105, 3.031, 17.443], [6.688, 1.614, 22.456], [7.093, 7.009, 18.169], [1.514, 1.912, 20.267], [8.134, 6.609, 19.789], [2.776, 6.586, 19.792], [5.573, 3.365, 22.164], [10.078, 2.022, 14.822], [1.437, 8.616, 22.447], [0.322, 10.365, 22.158], [10.499, 5.115, 23.974], [5.246, 5.115, 23.977], [6.517, 1.798, 20.334], [7.444, 3.341, 19.335], [9.35, 6.864, 23.551], [8.099, 10.358, 21.97], [6.802, 5.085, 20.351], [2.144, 4.67, 16.214], [6.844, 8.603, 20.368], [5.915, 8.511, 18.554], [2.845, 3.366, 21.967], [9.355, 10.362, 23.55], [8.059, 5.116, 23.924], [8.062, 1.616, 23.926], [0.502, 5.186, 17.224], [2.805, 5.12, 23.92], [4.124, 2.886, 15.938], [1.526, 9.229, 17.14], [6.686, 8.614, 22.454], [2.841, 6.873, 21.965], [0.32, 3.366, 22.158], [2.809, 1.617, 23.92], [4.098, 6.866, 23.549], [5.249, 1.614, 23.977], [4.181, 4.506, 17.163], [4.272, 7.73, 19.278], [8.059, 8.613, 23.927], [0.118, 3.372, 19.949], [2.318, 2.82, 14.535], [9.951, 9.769, 15.244], [3.468, 4.726, 18.997], [8.6, 3.427, 11.973], [5.41, 0.937, 16.292], [0.018, 9.192, 11.327], [9.246, 8.312, 19.82], [2.6, 6.09, 11.039], [2.244, 6.225, 14.084], [3.86, 1.073, 18.226], [2.235, 2.768, 10.664], [3.319, 8.225, 15.09], [3.782, 4.904, 13.75], [4.174, 2.505, 19.953], [9.067, 0.195, 13.046], [0.653, 7.456, 14.534], [1.576, 0.978, 17.906], [7.586, 6.04, 13.073], [8.998, 7.267, 15.213]]}, "structure_after_r2SCAN": {"cell_angstrom": [10.5, 10.5, 29.0], "elements": "O Si Si Si O O O Si O O O Si Si O Si O Si Si Si O Si O O Si O O O Si Si O O O O O Si O O Si O O Si O O O O Si O O Si O O O O Si O Si O O O Si Si O O Si O O O O O O O O Hf O O Hf O O O O Hf O O Hf Hf O Hf O O O Hf O Hf O O O O O Hf O Hf O O O Hf O O Hf O O Hf Hf O O Hf O O O O Hf Hf O O O O Hf O Hf O O Hf O O O Hf O O O Hf O Hf O O Hf La O O O La O O Hg Hg O La O O La O O La O La", "tags": "1110001111100100011011100101100111000101100000110010101100000111001000012121221112122112221111122121211122121111212222112211112222121122222211211111111111111111111", "positions_angstrom": [[0.647, 3.608, 12.088], [6.944, 2.853, 11.593], [6.396, 7.379, 9.056], [1.159, 3.825, 5.812], [6.919, 7.622, 5.827], [6.469, 1.469, 6.049], [10.303, 4.028, 9.724], [9.809, 4.135, 11.356], [6.726, 9.763, 18.012], [7.266, 2.149, 10.167], [2.765, 8.614, 10.661], [8.874, 3.632, 6.137], [10.361, 4.846, 8.312], [1.748, 9.662, 12.99], [3.841, 4.795, 5.616], [1.033, 4.197, 7.398], [7.846, 0.888, 6.726], [8.157, 0.874, 9.814], [4.094, 9.377, 9.981], [4.77, 3.497, 5.216], [8.0, 6.488, 11.667], [9.782, 1.081, 9.754], [1.494, 0.197, 10.437], [8.081, 8.376, 6.711], [1.217, 0.791, 8.048], [9.416, 5.718, 11.372], [1.856, 8.238, 7.229], [1.528, 9.388, 11.476], [0.395, 0.048, 9.199], [8.982, 2.022, 6.43], [10.392, 9.069, 8.681], [8.305, 7.991, 12.243], [5.263, 8.281, 9.785], [8.007, 9.987, 10.625], [2.26, 1.358, 6.946], [3.602, 4.779, 7.215], [3.718, 9.927, 8.439], [9.078, 0.299, 14.485], [2.317, 4.683, 5.023], [6.186, 1.66, 12.398], [4.743, 0.856, 12.472], [7.567, 8.204, 8.271], [1.594, 2.268, 5.797], [10.159, 4.002, 5.186], [4.715, 6.122, 5.294], [6.066, 3.047, 6.1], [7.615, 0.797, 15.01], [4.579, 0.037, 10.986], [0.318, 7.854, 7.705], [0.245, 6.421, 8.478], [5.097, 8.44, 16.256], [8.157, 9.908, 6.17], [5.981, 4.119, 11.668], [4.162, 3.597, 8.157], [5.407, 6.895, 14.055], [8.992, 9.366, 11.77], [7.372, 3.883, 5.575], [3.384, 2.216, 7.758], [7.768, 0.681, 8.312], [3.17, 9.232, 7.063], [5.41, 7.195, 6.304], [3.861, 3.863, 9.683], [7.128, 6.556, 10.264], [4.455, 7.28, 15.311], [5.585, 6.609, 7.819], [2.811, 0.039, 6.169], [4.709, 0.067, 13.837], [9.612, 7.793, 6.584], [8.996, 4.578, 7.46], [4.389, 8.449, 6.372], [5.712, 3.369, 7.672], [3.435, 1.867, 12.344], [3.762, 9.812, 23.252], [1.008, 4.505, 20.097], [5.234, 9.813, 21.867], [8.069, 9.84, 19.464], [2.47, 8.07, 23.624], [7.754, 6.311, 21.672], [1.885, 0.326, 15.413], [8.885, 4.343, 19.1], [1.334, 8.932, 14.948], [7.758, 2.812, 21.674], [0.299, 2.836, 17.738], [3.762, 2.813, 23.254], [6.346, 4.565, 22.158], [9.766, 9.778, 18.385], [5.558, 4.954, 13.473], [5.229, 6.314, 21.865], [-0.337, 1.062, 23.675], [-0.337, 8.064, 23.677], [8.158, 2.842, 15.394], [6.553, 3.781, 14.67], [0.058, 7.845, 18.336], [1.332, 6.133, 17.907], [9.391, 4.474, 15.47], [2.509, 9.814, 21.666], [4.91, 8.061, 23.68], [4.383, 5.829, 16.1], [9.014, 2.812, 23.255], [9.486, 6.518, 17.159], [1.096, 4.567, 22.153], [1.252, 7.764, 19.953], [5.266, 3.069, 18.059], [8.751, 1.473, 19.52], [1.099, 1.064, 22.151], [-0.022, 6.316, 21.862], [7.625, 2.63, 17.203], [6.349, 1.063, 22.16], [6.809, 6.513, 17.835], [1.186, 1.376, 19.967], [7.822, 6.11, 19.494], [2.473, 6.119, 19.543], [5.234, 2.814, 21.868], [9.911, 1.69, 14.761], [1.098, 8.065, 22.15], [-0.017, 9.814, 21.861], [10.161, 4.564, 23.677], [4.908, 4.564, 23.68], [6.198, 1.242, 20.024], [7.133, 2.844, 19.151], [9.012, 6.313, 23.254], [7.76, 9.807, 21.674], [6.482, 4.589, 20.052], [1.875, 4.22, 15.97], [6.516, 8.065, 20.05], [5.612, 7.987, 18.244], [2.507, 2.815, 21.67], [9.017, 9.81, 23.254], [7.72, 4.565, 23.628], [7.723, 1.065, 23.629], [0.204, 4.709, 17.017], [2.467, 4.569, 23.624], [3.928, 2.516, 15.628], [1.216, 8.731, 16.924], [6.348, 8.063, 22.158], [2.502, 6.322, 21.668], [-0.018, 2.815, 21.862], [2.47, 1.066, 23.623], [3.759, 6.315, 23.253], [4.911, 1.063, 23.68], [3.855, 4.084, 16.838], [3.967, 7.175, 18.918], [7.72, 8.062, 23.63], [-0.214, 2.834, 19.676], [1.983, 2.319, 14.371], [9.686, 9.406, 15.061], [3.183, 4.211, 18.743], [8.528, 3.286, 11.94], [5.179, 0.486, 16.115], [-0.022, 8.892, 11.242], [8.942, 7.801, 19.6], [2.899, 5.974, 11.044], [1.886, 5.817, 13.845], [3.553, 0.61, 17.952], [2.226, 2.642, 10.633], [2.999, 7.787, 14.842], [3.506, 4.631, 13.344], [3.824, 1.961, 19.713], [9.083, 0.03, 12.856], [0.329, 7.058, 14.351], [1.215, 0.468, 17.691], [7.43, 5.814, 12.994], [8.648, 6.85, 15.072]]}, "run_times": ["melt and quench of 2 cells with the learned potential PET-MAD, 64 runs (163 atoms): 2,840 to 6,545 s each on 4 vCPUs (AMD EPYC, Intel Xeon).", "r²SCAN relaxation, 112 runs (163 atoms): 130 to 1,193 s each on 16 vCPUs (AMD EPYC, Intel Xeon).", "HSE06 single point, 4 runs (163 atoms): 837 to 1,008 s each on 16 vCPUs (Intel Xeon)."]}